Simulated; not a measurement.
{"formula": "Nb2CoIrGe2", "space_group": "Pm", "property": "band gap", "method": {"name": "HSE06, without phonons or spin–orbit coupling, but for the values that name the coupling", "program": "dft", "known_error": "In our tests on eight compounds of Cr, Fe, Co or Ni without moments, HSE06's gap was always wider than the measured one, by 0.5 to 2.3 eV, about as much as it lay above plain r²SCAN's."}, "notes": ["In our tests on eight semiconductors of Ru or Ir, HSE06's gaps were 0.3 eV wider than measured on average, and r²SCAN's were the nearer in six.", "The change that spin–orbit coupling makes to the gap is from HSE06 made self-consistent with it.", "Coordinates of k are in the reciprocal axes of the conventional cell.", "The remaining notes are on the crystal's structure and ground state.", "r²SCAN puts the magnetic metals Cr, Fe and Co too low in energy beside many of their compounds, so one that has been made can seem unstable, most of all where that element is among its competing phases."], "values": {"band_gap_eV": 1.42, "gap_type": "indirect", "valence_top_at": "zone-boundary point k = (0, 0.5, 0)", "conduction_bottom_at": "zone-boundary point k = (0.5, 0.5, −0.5)", "least_direct_gap_eV": 1.47, "least_direct_gap_at": "Γ", "band_gap_with_spin_orbit_eV": 1.38, "gap_type_with_spin_orbit": "indirect, but nearly direct", "least_direct_gap_with_spin_orbit_eV": 1.4}, "structure": {"cell": {"a": 7.162, "b": 4.121, "c": 13.682, "beta": 99.77}, "sites": [["Nb", "1a", 0, 0, 0], ["Nb", "1a", 0.2385, 0, 0.7494], ["Nb", "1a", 0.4879, 0, 0.5029], ["Nb", "1a", 0.7459, 0, 0.2416], ["Nb", "1b", 0.0101, 0.5, 0.5055], ["Nb", "1b", 0.2452, 0.5, 0.2411], ["Nb", "1b", 0.5031, 0.5, 0.006], ["Nb", "1b", 0.7644, 0.5, 0.7583], ["Co", "1a", 0.1858, 0, 0.5659], ["Co", "1a", 0.6882, 0, 0.0615], ["Co", "1a", 0.941, 0, 0.8171], ["Co", "1b", 0.186, 0.5, 0.0602], ["Ir", "1a", 0.4336, 0, 0.3097], ["Ir", "1b", 0.438, 0.5, 0.8157], ["Ir", "1b", 0.6881, 0.5, 0.5671], ["Ir", "1b", 0.9363, 0.5, 0.311], ["Ge", "1a", 0.1238, 0, 0.381], ["Ge", "1a", 0.3706, 0, 0.1174], ["Ge", "1a", 0.6351, 0, 0.8803], ["Ge", "1a", 0.8825, 0, 0.631], ["Ge", "1b", 0.1213, 0.5, 0.8796], ["Ge", "1b", 0.367, 0.5, 0.6265], ["Ge", "1b", 0.6244, 0.5, 0.377], ["Ge", "1b", 0.8737, 0.5, 0.1178]], "relaxed_in": "r²SCAN", "starting_structure": "a calculated one from the Open Quantum Materials Database"}, "ground_state": {"method": "r²SCAN", "program": "dft", "energy_above_hull_meV_per_atom": 28, "band_gap_eV": 0.98, "band_gap_with_spin_orbit_eV": 0.91, "magnetic_order": "none"}, "run_times": {"this_property": ["HSE06 single point with band energies (24 atoms, 40 k-points, bands at 4 k-points): 42 s on 32 vCPUs (AMD EPYC).", "HSE06 single point (24 atoms, 8 k-points): 38 s on 16 vCPUs (Intel Xeon).", "HSE06+SOC single point (24 atoms, 8 k-points): 86 s on 32 vCPUs (AMD EPYC).", "Together these used 78 vCPU-minutes."]}}